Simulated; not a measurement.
{"what": "Modifying a surface, as before an etch: H replaced by I, on Si(110), with one H on each top Si atom", "coverage": "9 exchanges in the cell, which is 7.2 per nm², or 3/2 for each (1×1) cell of the unreconstructed face", "series": "The coverage changes, through 1, 3, 6, 9 and 12 in the cell.", "method": "Plane-wave PAW DFT in our DFT code, with a smooth cutoff centred on 570 eV, a Γ-centred 3×3 mesh, a dipole correction, and Gaussian smearing of 0.02 eV, extrapolated to zero. Slabs and gases were relaxed in r²SCAN+rVV10. RPBE, rev-vdW-DF2 and HSE06 are single points on the r²SCAN+rVV10 structures and lattice, and of those only rev-vdW-DF2 has dispersion. The cell keeps the untreated lattice, so a modified layer can be strained. Energies have no zero-point, thermal or spin–orbit terms, and none is a barrier. Each slab's energy had a search for lower electronic states, spin-polarised ones included (a lighter one in HSE06). Each gas is the lowest of a few shapes, in each functional's own lowest spin, which needn't be the measured ground state.", "starting_surface": "H₂₄Si₆₀, over 125.4 Å². The slab was cut from the bulk crystal, with 5 atomic layers and an H-capped back. The lowest layer and its H are held.", "search": "Basin hopping with short anneals, on the learned potentials PET-MAD-XS and PET-MAD-S (1.6), which have no spin, tried 9,909 structures, with the added atoms on the surface, in its bonds and beneath it. From the lowest, 200 more were tried on another learned potential. The lowest structures on like materials, at a lower coverage (repeated at other sites) and with other added elements were also tried here, first on a learned potential. The surface's own atoms could move, but none was added or lost beyond the exchange, which fixes only the net composition. A structure didn't count if a molecule had come off (but for a hydride that hydrogen bonds hold), if two like added atoms had bonded, if one lay among the held atoms, or if it stood over 6 Å above the starting top. DFT calculated 20 of them and relaxed 2, with PET-MAD-S choosing the optimiser's steps. The lowest in this cell needn't be the real surface's form, nor one that it can reach.", "known_errors": "This kind's check against measurements passed for structures, and missed for energies and levels. In r²SCAN+rVV10, 25 bond lengths of adatoms on metals, Si and Ge were off by a mean 1.3% (0.03 Å), and the commonest site was right in all 30 layers, though for I on Ni(100) the lowest structure was a rebuilt one, and not the measured overlayer. It overbound H, O, Cl and I on metals by a mean 12% of the bond to the free atom (0.41 eV in 14 cases, against a mark of 8%), and by 28% in the four with a halogen. On those 14, rev-vdW-DF2 erred by 12% and RPBE by 5%. They take the lowest calculated coverage, which can be below the measured one. In r²SCAN+rVV10, eight changes of a work function, ionisation energy or electron affinity were off by a mean 38% (0.51 eV, against a mark of 25%), and 11 of 12 measured signs were right. The largest error was 87% (2.6 eV), for O on diamond, where the search found a rebuilt layer that the real surface needn't have. No binding energy was checked on a semiconductor. Against nine measured enthalpies of reactions among main-group gases, the bare electronic energies were off by a mean 2% (0.16 eV) in r²SCAN+rVV10, 8% in RPBE, 5% in rev-vdW-DF2 and 2% in HSE06. Against four of tungsten's fluorides, which also lack spin–orbit coupling, r²SCAN+rVV10 overbound by a mean 7% (0.9 eV). Removal energies haven't been checked against measurements, and aren't etch rates. They can jump by several eV between coverages, with how well the hole heals. Of about 1,600 whose remaining atoms another calculation also reached, a fifth were over 10% lower with the rest in its lowest known form. RPBE's removal energies can be far below the others'. In one test each on Si, TiN and HfO₂, relaxing the slabs in RPBE at its own volume raised them by 1, 5 and 19% (up to 0.65 eV), which closed under a fifth of that difference. A second search, twice as hard and from another seed, ended over 0.05 eV a cell above or below the first in 3 of 78 plain overlayers, and in 33 of 76 rebuilt layers. Those 33 differed by a median 3% of the mean reaction energy (0.04 eV), and four by over 10%. On the same structures and one k-point, VASP differed from our DFT code by a mean 0.7% in both 173 reaction energies (0.01 eV) and 100 removal energies (0.03 eV). Lower structures can still have been missed. A rebuilt layer's shift of levels depends on the structure that its search ended in, which all the methods share. In 76 such layers a second search moved it by a mean 22% (0.24 eV) in r²SCAN+rVV10, and by up to 2 eV, with a change of sign. It moved 78 plain overlayers' shifts by a mean 4%, and seven of those by 0.05 to 0.5 eV.", "lowest_structure_in_r²SCAN+rVV10": "Back bonds broken in the cell, besides those of the atoms that were exchanged: 3. Added atoms that lie beneath a neighbour: 0. Atoms other than H, N, O, S and halogens that lie over 1.2 Å from the starting places that they best match: 3 Si (up to 3.6 Å). New bonds among the surface's own atoms: 3 Si–Si.", "reaction_energies_eV (negative is downhill)": [{"reaction": "H(surface) + HI(g) → I(surface) + H₂(g)", "mean_from_the_starting_surface": {"r²SCAN+rVV10": -0.65, "RPBE": -0.24, "rev-vdW-DF2": -0.65, "HSE06": -0.37}, "methods_on_its_sign": "they agree", "mean_from_6_to_9_in_the_cell": {"r²SCAN+rVV10": -0.41, "RPBE": -0.09, "rev-vdW-DF2": -0.42, "HSE06": -0.15}}, {"reaction": "H(surface) + 1/2 I₂(g) → I(surface) + 1/2 H₂(g)", "mean_from_the_starting_surface": {"r²SCAN+rVV10": -0.7, "RPBE": -0.28, "rev-vdW-DF2": -0.66, "HSE06": -0.45}, "methods_on_its_sign": "they agree"}], "taking_off_an_atom": {"about": "The energy to take one atom of the surface into the gas, alone or with ligands from within 5 Å. PET-MAD-S ranked up to 12 unlike atoms that have enough within that reach, mostly with only their own and the nearest others, and DFT relaxed what the easiest of those left behind. That had no further search, so each value is an upper bound on its reaction's energy in this cell. A lone atom was taken from a modified site. Bonds and moves are net changes, since a like atom can drop into the hole. Only these products were tried.", "from_this_surface": [{"leaves_as": "SiI(g)", "its_unpaired_electrons_in_r²SCAN+rVV10": 1, "energy_eV": {"r²SCAN+rVV10": 5.23, "RPBE": 3.74, "rev-vdW-DF2": 4.87, "HSE06": 4.79}, "methods_on_the_sign": "they agree", "bonds_cut": {"Si–Si": 3}, "net_bonds_gained_by_the_rest": {"Si–Si": 1}, "its_ligands": "It had 1 of its 1 ligand already.", "atoms_tried": 6, "largest_move_of_the_rest_Å": 1.75}, {"leaves_as": "SiI₂(g)", "its_unpaired_electrons_in_r²SCAN+rVV10": 0, "energy_eV": {"r²SCAN+rVV10": 4.23, "RPBE": 1.93, "rev-vdW-DF2": 3.61, "HSE06": 3.49}, "methods_on_the_sign": "they agree", "bonds_cut": {"Si–Si": 3, "Si–I": 1}, "net_bonds_gained_by_the_rest": {"Si–Si": 2}, "its_ligands": "It had 1 of its 2 ligands, and took 1 from other atoms.", "atoms_tried": 6, "largest_move_of_the_rest_Å": 1.14}, {"leaves_as": "SiI₄(g)", "its_unpaired_electrons_in_r²SCAN+rVV10": 0, "energy_eV": {"r²SCAN+rVV10": 5.11, "RPBE": 2.27, "rev-vdW-DF2": 4.5, "HSE06": 4.08}, "methods_on_the_sign": "they agree", "bonds_cut": {"Si–Si": 3, "Si–I": 3}, "net_bonds_gained_by_the_rest": {"Si–Si": 1}, "its_ligands": "It had 1 of its 4 ligands, and took 3 from other atoms.", "atoms_tried": 3, "largest_move_of_the_rest_Å": 1.22}], "from_the_starting_surface": [{"leaves_as": "SiH(g)", "its_unpaired_electrons_in_r²SCAN+rVV10": 1, "energy_eV": {"r²SCAN+rVV10": 6.34, "RPBE": 5.36, "rev-vdW-DF2": 5.85, "HSE06": 6.21}, "methods_on_the_sign": "they agree", "bonds_cut": {"Si–Si": 3}, "net_bonds_gained_by_the_rest": {"Si–Si": 2}, "its_ligands": "It had 1 of its 1 ligand already.", "atoms_tried": 2, "largest_move_of_the_rest_Å": 1.29, "doubts": ["Some of these results are doubtful; see the notes after them."], "notes_on_the_results": {"doubts": ["It has little or no gap in r²SCAN+rVV10, and the mesh was chosen for a slab with one."]}}]}, "the_modified_layer": {"about": "All in r²SCAN+rVV10, as means over each group. For the surface's own atoms, two numbers are the values before and after the modification. Bonds are judged by distance. A back bond joins two of the starting surface's atoms, other than H and terminal groups, and counts as broken once it's 25% longer or another atom has gone into it. ICOHP (more negative for a stronger covalent bond, and not a bond energy) and the bond order ICOBI come from our DFT code's own, still provisional projection, and compare only between bonds of the same elements. Bader's charges are left out where their basins are in doubt. Löwdin's depend on the projection, and show only trends.", "added_atoms": [{"atoms": "9 I, bonded to 1 Si", "height_over_those_Å": 1.93, "Bader_charge_e": -0.51, "Löwdin_charge_e": -0.04, "I–Si": {"length_Å": 2.454, "ICOHP_eV": -5.48, "ICOBI": 0.95}}], "lowest_and_highest_added_atom_over_the_starting_top_Å": [0.29, 2.45], "mean_distance_to_the_nearest_like_added_atom_Å": {"I": 3.67}, "the_surface's_atoms": [{"atoms": "9 Si, bonded to 1 I of the added atoms", "rise_Å": 0.57, "Bader_charge_e": [0.67, 0.46], "change_of_Löwdin_charge_e": 0.03, "back_bonds_an_atom": {"before": 3.0, "kept": 2.7, "broken": 0.3, "new": {"Si": 0.3}}, "kept_back_bonds": {"to": "Si", "length_Å": [2.345, 2.354], "ICOHP_eV": [-5.57, -5.38], "ICOBI": [0.951, 0.892]}}], "broken_back_bonds_in_the_cell": 3}, "levels_eV": {"about": "The edges are the highest filled and lowest empty levels on the mesh, from the vacuum over the top face. The whole slab's are often states of its untreated back, so the upper half's take only levels with a third or more of their weight above about the starting slab's middle, and can jump by 1 eV or more as a level crosses that share. They are a thin slab's, which may be surface states, and aren't the bulk's ionisation energy or electron affinity.", "edges": {"r²SCAN+rVV10": {"before": {"whole_slab": [-4.82, -3.59], "upper_half": [-4.82, -3.59]}, "after": {"whole_slab": [-5.07, -4.27], "upper_half": [-5.07, -4.27]}}, "HSE06": {"before": {"whole_slab": [-5.05, -3.4], "upper_half": [-5.05, -3.4]}, "after": {"whole_slab": [-5.39, -4.13], "upper_half": [-5.39, -4.13]}}}, "rise_of_the_vacuum_level_over_the_held_atoms'_potential": {"r²SCAN+rVV10": 0.53, "RPBE": 0.44, "rev-vdW-DF2": 0.47, "HSE06": 0.58}}, "other_structures": {"others_that_r²SCAN+rVV10_relaxed_to_within_0.01_to_0.2_eV_a_cell": 0, "some_with_other_sites_or_bonds (which needn't be the next lowest)": [{"r²SCAN+rVV10_energy_above_this_one_eV_a_cell": 0.67, "added_atoms": "9 I bonded to 1 Si. Broken bonds of the surface's own: 0."}]}, "structure": {"about": "Relaxed in r²SCAN+rVV10, in Cartesian Å, and without its 48 deepest atoms.", "cell": [[11.531, 0.0, 0.0], [0.0, 10.872, 0.0], [0.0, 0.0, 30.0]], "added": ["I 9.61 7.70 14.54", "I 5.77 7.70 14.54", "I 1.93 7.70 14.54", "I 3.85 0.69 13.21", "I 7.69 0.69 13.21", "I 0.01 0.69 13.21", "I 7.69 4.18 12.38", "I 3.84 4.18 12.38", "I 0.00 4.18 12.38"], "others": ["Si 5.76 7.52 12.11", "Si 9.61 7.52 12.11", "Si 1.92 7.52 12.11", "Si 7.69 6.40 11.34", "Si 11.53 6.40 11.34", "Si 3.84 6.40 11.34", "Si 7.69 10.73 10.88", "Si 3.84 10.73 10.88", "Si 0.00 10.73 10.88", "Si 5.77 9.42 10.77", "Si 9.61 9.42 10.77", "Si 1.92 9.42 10.77", "H 9.61 3.65 10.11", "H 5.77 3.65 10.11", "H 1.92 3.65 10.11", "Si 7.69 1.36 9.04", "Si 3.84 1.36 9.04", "Si 0.00 1.36 9.04", "Si 7.69 6.80 8.98", "Si 0.00 6.80 8.98", "Si 3.85 6.80 8.98", "Si 5.77 2.70 8.96", "Si 9.61 2.70 8.96", "Si 1.92 2.70 8.96", "Si 5.77 8.15 8.81", "Si 9.61 8.15 8.81", "Si 1.92 8.15 8.81"]}, "run_times": ["r²SCAN+rVV10 relaxation of the starting surface in our DFT code, with other functionals' single points (84 atoms): 344 s on 16 vCPUs (AMD EPYC).", "r²SCAN+rVV10 relaxations of a gas in our DFT code, with other functionals' single points, 7 runs (2 to 5 atoms): 29 to 686 s each on 8 vCPUs (AMD EPYC).", "relaxations with the treatment undone, on the learned potential PET-MAD-S (1.6): 98 s on 16 vCPUs (Intel Xeon).", "r²SCAN+rVV10 relaxations of the surfaces that products leave behind, in our DFT code, with other functionals' single points, 2 runs (82 atoms): 886 to 5,883 s each on 16 vCPUs (AMD EPYC).", "HSE06 single points in our DFT code, from r²SCAN+rVV10's states (84 atoms): 1,144 s on 32 vCPUs (Intel Xeon).", "a look for atoms to remove, on the learned potential PET-MAD-S (1.6), 2 runs: 26 to 31 s each on 16 vCPUs (Intel Xeon).", "basin hopping on the learned potentials PET-MAD-XS and PET-MAD-S (1.6), 2 runs (84 atoms): 1,175 to 1,736 s each on 16 vCPUs (AMD EPYC).", "random changes to structures, with no calculation: 5 s on 4 vCPUs (AMD EPYC).", "relaxations with a learned potential, and not DFT, 5 runs (84 atoms): 1 to 18 s each on one shared H100.", "r²SCAN+rVV10 relaxations of a coverage's candidates in our DFT code, with other functionals' single points (84 atoms): 2,770 s on 16 vCPUs (Intel Xeon).", "HSE06 single points in our DFT code, from r²SCAN+rVV10's states (84 atoms): 105 s on one H100."]}